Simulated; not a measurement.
{"formula": "BaEr2ZnO5", "space_group": "Pnma", "property": "the electronic and static permittivities, Born charges and optical vibrations at Γ", "method": {"name": "the dielectric response, starting from the crystal as relaxed in r²SCAN+rVV10", "program": "our DFT code", "run_in": "r²SCAN+rVV10", "as_run": ["Our DFT code calculated the response to a field by perturbation theory in r²SCAN, and the vibrations at Γ from displacements in r²SCAN+rVV10, for the relaxed crystal."], "by_quantity": ["birefringence: r²SCAN, of the electrons alone, at long wavelengths; in size", "electronic permittivity: r²SCAN", "refractive index: r²SCAN, of the electrons alone, at long wavelengths"], "in_general": "Perturbation theory gives the electronic permittivity and, except in most magnets, the Born charges. Where it can't take the ground state's functional, another stands in. Harmonic vibrations give the ions' part. Against measurements, r²SCAN's electronic permittivity was typically 5% off (HSE06's 2%), at worst 31% high or 66% low, and the top frequency 3%. Across 120 crystals, r²SCAN's static permittivity was typically 4% off below 20, and 21% above. Our DFT code gives the electrons' response and force constants. A repeat uses VASP. Our own scripts take slopes where runs give only forces or Berry phases, impose symmetry and sum rules, find the modes, and apply Gonze and Lee's formulas.", "caveats": ["Our PAW files hold the 4f electrons of Er in the core, as those of a trivalent ion, so its 4f moments and levels are left out unless a method treats that shell by name."]}, "notes": ["Our DFT code calculated the response to a field by perturbation theory in r²SCAN, and the vibrations at Γ from displacements in r²SCAN+rVV10, for the relaxed crystal."], "values": {"electronic_permittivity": "4.2 (in r²SCAN)", "static_permittivity": 17.4, "refractive_index": "2.05 (in r²SCAN)", "birefringence": "0.019 (in r²SCAN)", "lowest_optical_vibration_at_Γ_in_cm⁻¹": 57, "highest_vibration_at_Γ_without_the_longitudinal_shift_in_cm⁻¹": 623, "highest_vibration_at_Γ_with_the_longitudinal_shift_in_cm⁻¹": 623}, "structure": {"cell": {"a": 12.179, "b": 5.644, "c": 6.967}, "sites": [["Ba", "4c", 0.1003, 0.25, 0.0777], ["Er", "4c", 0.2077, 0.25, 0.6216], ["Er", "4c", 0.4255, 0.25, 0.9012], ["Zn", "4c", 0.3488, 0.25, 0.3091], ["O", "4c", 0.3984, 0.25, 0.5775], ["O", "8d", 0.0653, 0.5014, 0.6658], ["O", "8d", 0.2245, 0.0002, 0.3612]], "relaxed_in": "r²SCAN+rVV10", "starting_structure": "a measured one from the Crystallography Open Database"}, "notes_on_the_results": {"notes": ["Electronic permittivity ε∞, with the ions held: 4.24 along a, 4.20 along b and 4.16 along c, with a mean of 4.20. Well below the gap and above the vibrations, the mean gives a refractive index of 2.050, and the birefringence is 0.019.", "Born charges in e, as means over directions, with their range over an element's sites: Ba +2.78, Er +3.68 to +3.79, Zn +2.07, O −2.50 to −2.42.", "Static permittivity, with the ions free and the cell held: 16.6 along a, 18.7 along b and 17.0 along c, with a mean of 17.4. Of the 13.2 that the ions add to the mean, 1.85 comes from the vibration at 285 cm⁻¹ (kinetic energy 80% O and 12% Er), 1.81 from that at 303 cm⁻¹ (80% O and 14% Zn) and 1.75 from that at 231 cm⁻¹ (91% O). The lowest vibration that adds 0.1 or more is at 77 cm⁻¹ (69% Ba and 26% Er), and adds 0.10. The polar vibrations' mean frequency, weighted by what each adds and taken over inverse squares, is 183 cm⁻¹.", "Optical vibrations at Γ, without the longitudinal shift, run from 57 to 623 cm⁻¹, and number 105. The lowest one's kinetic energy is 54% Er, 21% Ba and 16% O, and the highest one's 99% O. With the field that a long polar wave brings, the polar vibrations reach 622 cm⁻¹ at most, so the highest frequency is still the 623 of one that isn't polar."]}, "run_times": {"this_calculation": ["Our DFT code, r²SCAN+rVV10 finite-difference Γ-point phonons with their ground state (36 atoms, 24 k-points): 21 min on 16 vCPUs (AMD EPYC).", "Our DFT code, r²SCAN DFPT permittivity and Born charges with their ground state (36 atoms, 24 k-points, 96-point k-mesh for the field's response in a reduced basis): 4.2 min on 16 vCPUs (AMD EPYC).", "Together these used 6.8 vCPU-hours."]}}